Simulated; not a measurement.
{"series": "Rh(EtCp)(cod)* → Rh(EtCp)* + cod* (EtCp is ethylcyclopentadienyl, C7H9) (cod is 1,5-cyclooctadiene, C8H12) on Rh(211)", "what_changes": "the layer that covers the face", "about": "These values are gathered from the members' own records, and the series may have further members that aren't given here. A pair of members is compared in the methods that have both. The methods disagree on it if two put it in opposite orders, each by more than any stated margin, and it's otherwise too close to tell if one is within that margin. Signs are counted likewise. A percentage is null where the mean size is within the margin. Agreement between methods doesn't show that they're right.", "quantities": [{"quantity": "the top above the free molecule, in eV", "methods_and_checks": ["Plane-wave PAW DFT. rev-vdW-DF2 made the structures and vibrations, from starts that learned potentials proposed, and r²SCAN+rVV10, optB88-vdW and RPBE are single points on those structures. optB88-vdW is close kin to rev-vdW-DF2, so their agreement shows little. RPBE has no dispersion, so it binds large fragments too weakly, to the slab and to each other. A star marks what is adsorbed. Energies are electronic, with no zero-point energy unless they say so. PET-MAD ran with D3 dispersion. A covered cell keeps its whole layer, and no barrier to getting through that is counted. Against 15 barriers of small molecules on Ru, Rh, Ir and NiAl, derived from measurements (three are those of functionals that match molecular beams, one of them RPBE), the mean absolute error was 0.41 eV (46% of the mean size) in rev-vdW-DF2, 0.50 (55%) in r²SCAN+rVV10, 0.35 (39%) in optB88-vdW and 0.16 (18%) in RPBE. On average rev-vdW-DF2 put the 7 from the gas 0.56 eV (77%) too low, the 5 splittings on the surface 0.29 eV (31%) too low and the 3 recombinations 0.28 eV (22%) too high. In rev-vdW-DF2, 29 differences between them of over 0.2 eV (0.87 on average) were 58% off, and 86% had the right sign. So rev-vdW-DF2 missed our pass mark (0.2 eV and 25%, with differences under 50% off and 85% right in sign). RPBE met it. Trends between faces are barely tested. No measured case had a halogen, a precursor or a large ligand, or was on Mo or a silicide. That check is of clean faces. Among spectators only two values were checked, water's binding among O on Ru and CO's barrier to burning among O on Rh (with 0.44 of a layer, against the measured 0.5), and the mean absolute error was 0.18 eV (20% of the mean size) in rev-vdW-DF2, 0.33 (37%) in r²SCAN+rVV10, 0.18 (21%) in optB88-vdW and 0.27 (30%) in RPBE. These are too few for a pass."], "members": [{"member": "none", "note": "The reactants are still whole on both sides of this saddle, so it only changes how they're bound.", "rev-vdW-DF2": -2.82, "r²SCAN+rVV10": -3.42, "optB88-vdW": -2.72, "RPBE": 0.7}, {"member": "(EtCp)*, 2 in the cell, or 1.1 a nm² (EtCp is ethylcyclopentadienyl, C7H9)", "note": "The reactants are still whole on both sides of this saddle, so it only changes how they're bound. Its own record lists doubts.", "rev-vdW-DF2": -2.49, "r²SCAN+rVV10": -3.09, "optB88-vdW": -2.47, "RPBE": 1.49}, {"member": "NH*, 14 in the cell, or 7.9 a nm²", "note": "The reactants are still whole on both sides of this saddle, so it only changes how they're bound. Its own record lists doubts.", "rev-vdW-DF2": 0.86, "r²SCAN+rVV10": 0.58, "optB88-vdW": 0.56, "RPBE": 3.07}, {"member": "O*, 14 in the cell, or 7.9 a nm²", "note": "Its own record lists doubts. ", "rev-vdW-DF2": 0.17, "r²SCAN+rVV10": -0.42, "optB88-vdW": -0.2, "RPBE": 2.39}, {"member": "H*, 20 in the cell, or 11.2 a nm²", "note": "The reactants are still whole on both sides of this saddle, so it only changes how they're bound. Its own record lists doubts.", "r²SCAN+rVV10": -1.49, "optB88-vdW": -0.65, "RPBE": 3.0}]}]}